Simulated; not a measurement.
{"series": "Reduction of Mo(V) with 4 × fluoride, at a net charge of q, to Mo(IV), with no proton", "what_changes": "the net charge q, by protons", "about": "These values are gathered from the members' own records, and the series may have further members that aren't given here. A pair of members is compared in the methods that have both. The methods disagree on it if two put it in opposite orders, each by more than any stated margin, and it's otherwise too close to tell if one is within that margin. Signs are counted likewise. A percentage is null where the mean size is within the margin. Agreement between methods doesn't show that they're right.", "quantities": [{"quantity": "standard potential against the hydrogen electrode, in V, with no outer waters", "methods_and_checks": ["Single points in def2-TZVPD and SMD water, with any CCSD(T) in a local approximation (DLPNO) and near its basis limit, on B3LYP-D4's structures and vibrations of the lowest forms that a learned potential proposed, at 25 °C. Each species' form was chosen by ωB97M-V, allowing for outer waters, and so needn't be its lowest without them, or in another method. Against 76 potentials that were measured, or follow from measured constants, ωB97M-V's values with no outer waters were 0.47 V off on average (83% of their mean size), with a mean error of +0.43. The other methods' average misses were: PBE0-D3(BJ) 0.36, r²SCAN-D4 0.27, LC-ωPBE-D3(BJ) 0.44, CCSD(T) 0.29 (on 12). Between like-charged cases that differ only in the ion or the ligand, the 104 changes were off by 29% of their measured mean size, and 99% of the 83 of 0.2 V or more had the right sign. Within one oxidation state, the 46 changes were off by 18% of their measured mean size, and 100% of the 35 of 0.2 V or more had the right sign. The check of ωB97M-V, whose marks were 0.3 V, 50% and 85%, was missed."], "members": [{"member": "q = 0", "note": "[MoOF₃(HF)(H₂O)] + e⁻ ⇌ [MoF₄(OH)(H₂O)]⁻.", "ωB97M-V": 0.43, "PBE0-D3(BJ)": 0.17, "r²SCAN-D4": -0.01, "LC-ωPBE-D3(BJ)": 0.37}, {"member": "q = −1", "note": "[MoOF₄(H₂O)]⁻ + e⁻ ⇌ [MoF₄(OH)₂]²⁻.", "ωB97M-V": -0.68, "PBE0-D3(BJ)": -0.93, "r²SCAN-D4": -1.14, "LC-ωPBE-D3(BJ)": -0.77}], "agreement": {"margin": 0.05, "all methods": {"on_each_member's_sign": {"agree": 1, "disagree": 0, "too_close_to_tell": 1}, "on_each_pair's_order": {"agree": 1, "disagree": 0}}, "PBE0-D3(BJ) against ωB97M-V": {"on_each_member's_sign": {"agree": 2, "disagree": 0}, "on_each_pair's_order": {"agree": 1, "disagree": 0}, "mean_difference": -0.255, "mean_absolute_difference_as_percent_of_the_mean_size": 45.9, "mean_absolute_difference_in_changes_between_members_as_percent_of_their_mean_size": 0.9}, "r²SCAN-D4 against ωB97M-V": {"on_each_member's_sign": {"agree": 1, "disagree": 0, "too_close_to_tell": 1}, "on_each_pair's_order": {"agree": 1, "disagree": 0}, "mean_difference": -0.45, "mean_absolute_difference_as_percent_of_the_mean_size": 81.1, "mean_absolute_difference_in_changes_between_members_as_percent_of_their_mean_size": 1.8}, "LC-ωPBE-D3(BJ) against ωB97M-V": {"on_each_member's_sign": {"agree": 2, "disagree": 0}, "on_each_pair's_order": {"agree": 1, "disagree": 0}, "mean_difference": -0.075, "mean_absolute_difference_as_percent_of_the_mean_size": 13.5, "mean_absolute_difference_in_changes_between_members_as_percent_of_their_mean_size": 2.7}}}]}